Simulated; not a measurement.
{"formula": "Ni5Rh2Pt5", "space_group": "C2/m", "property": "magnetocrystalline anisotropy and orbital moments", "method": {"name": "r²SCAN with spin–orbit coupling, in the projected form, by second variation, summed by tetrahedra, without the spins' canting", "program": "dft", "known_error": "On 20 ferromagnetic metals in our tests, given their measured structures and orders, it had the measured easy direction for 16 and the anisotropy constant within a factor of two for 10, but another order can reverse its sign. r²SCAN has no unique form for spins that can tilt. On 60 random magnets with small cells, in the DFT code but with smearing, older PAW data and coarser k-meshes, the spin–orbit part in its multicollinear form, which we trust less, differed from the projected form's by a median of 21%, and had the other sign for 6."}, "notes": ["The anisotropy field is 2K/M, the magnetic hardness is √(K/μ₀M²), and the bound on the energy product is for a coercivity as large as that field.", "The anisotropy is for 0 K, and includes the dipolar energy. We haven't tested the orbital moments against measurements.", "An element's sites are numbered as they come in the structure.", "The remaining notes are on the crystal's structure and ground state.", "The magnetic orders were compared without spin–orbit coupling, which is strong on Rh, and can change which is lowest.", "r²SCAN can give a metal moments that are too large, or that the real one lacks, and can choose the wrong order."], "caution": "Some of these results are doubtful; see the notes after them.", "structure": {"cell": {"a": 11.459, "b": 3.676, "c": 8.509, "beta": 116.83}, "sites": [["Ni", "2a", 0, 0, 0], ["Ni", "4i", 0.0842, 0, 0.752], ["Ni", "4i", 0.1679, 0, 0.4984], ["Rh", "4i", 0.3346, 0, 0.0036], ["Pt", "2d", 0, 0.5, 0.5], ["Pt", "4i", 0.2543, 0, 0.2565], ["Pt", "4i", 0.4205, 0, 0.7517]], "relaxed_in": "r²SCAN", "starting_structure": "a calculated one from the Alexandria database"}, "values": {"anisotropy_constant_MJ_per_m3": 2.72, "anisotropy_energy_meV_per_magnetic_atom": 0.39, "easy_axis": "[0.24 0 1]", "hard_axis": "[1 0 0.20]", "direction_is_clear_of_the_k_point_error": true, "anisotropy_field_T": 11, "magnetic_hardness_parameter": 2.98, "bound_on_the_energy_product_kJ_per_m3": 77, "spin_magnetisation_T": 0.62, "orbital_moments_μB": {"spins along [0.24 0 1]": {"Ni1": 0.032, "Ni2": 0.008, "Ni3": 0.027, "Rh": 0.073, "Pt1": 0.131, "Pt2": 0.104, "Pt3": 0.107}, "spins along b": {"Ni1": 0.043, "Ni2": 0.043, "Ni3": 0.022, "Rh": 0.05, "Pt1": 0.09, "Pt2": 0.106, "Pt3": 0.095}}}, "ground_state": {"method": "r²SCAN", "program": "dft", "energy_above_hull_meV_per_atom": 33, "magnetic_order": "ferromagnetic"}, "notes_on_the_results": {"notes": ["Spin–orbit coupling is added to the collinear state by second variation. In r²SCAN the spin moments within atomic spheres are Ni1 0.97, Ni2 1.00, Ni3 0.96, Rh 1.01, Pt1 0.40, Pt2 0.43, Pt3 0.42 μB. The magnetic atoms are taken to be those of Ni1, Ni2, Ni3 and Rh.", "The easiest direction is [0.24 0 1]. Spins along b cost 0.388 meV per magnetic atom more, and along [1 0 0.20], the hardest, 0.462. The barrier between the first two is K = 2.72 MJ/m³, to within about 0.11 from the k-points and how they are summed.", "In meV per magnetic atom, the energy along b less that along [0.24 0 1] is made of +0.359 from spin–orbit coupling in second variation with smearing, +0.030 from removing the smearing and +0.000 from the dipolar fields between the atoms (without a sample's shape). Half the change in each element's spin–orbit energy is Ni −0.239, Rh −0.496, Pt +1.095. That splits what two elements cause together equally between them, and would add up to the first part if second order were exact.", "Orbital moments are means over a site's atoms, projected on orthogonalised (Löwdin) atomic orbitals, in second variation, and positive where parallel to the atom's spin.", "The elements' parts nearly cancel, so second variation may be far off a self-consistent result.", "The dipolar part is summed over the spin density of the run without spin–orbit coupling. It leaves out each atom's field on itself, taking an atom to be all the points that lie nearest to it. With touching spheres as the atoms, it would be −0.001 meV per magnetic atom, in place of +0.000.", "In its projected form, r²SCAN sees the spin density only along the direction that is being tested, so a tilt of the spins away from that direction has no exchange field. Symmetry lets the spins cant when they lie along some of these directions. The projected form leaves out the energy of that canting, which can exceed the whole anisotropy, and reverse its sign.", "The finest k-mesh has 7,776 points. The directions' energies are summed on it by tetrahedra, which have no smearing but converge more slowly with the k-mesh. The density, the spin and orbital moments and the elements' shares have a Gaussian smearing of 0.1 eV. The PAW data and the cutoff, of 627 eV, are the defaults of the DFT code."]}, "run_times": {"this_property": ["r²SCAN single point (12 atoms, 288 k-points, spin-polarised): 58 s on 8 vCPUs (Intel Xeon).", "NumPy and SciPy, dipolar sum over the spin density: 6 s on 8 vCPUs (Intel Xeon).", "r²SCAN single point with force-theorem magnetic anisotropy, continued from the converged state, 2 runs (12 atoms, 288 k-points, spin-polarised): 16 min (2,304-point k-mesh for the non-self-consistent bands) and 36 min (7,776-point k-mesh for the non-self-consistent bands) on 8 vCPUs (Intel Xeon).", "Together these used 7.1 vCPU-hours."]}}